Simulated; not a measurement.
{"formula": "Sc4GaAlO", "space_group": "Cmcm", "property": "Bader charges", "method": {"name": "r²SCAN, with Bader's analysis of the density", "program": "our DFT code", "known_error": "In our tests on over 100 crystals, our DFT code's and VASP's mean charges of an element differed by 0.01 e in the median, and by about 0.3 e at most, in perchlorates, where our DFT code's match a calculation with all the electrons."}, "notes": ["Sites are numbered by element in the order of the structure's list, and are given only where an element's atoms differ by 0.05 e or more.", "A Bader charge is not an oxidation state: in a salt it's usually smaller, and in an alloy it also counts how the atoms share the space.", "Our own script averages the atoms' charges, and gives any maximum of the density on a bond between two like atoms of a non-metal or metalloid to those atoms.", "Electrons between the atoms, as in an electride, count as an atom's unless the density has a maximum there."], "structure": {"cell": {"a": 5.985, "b": 14.797, "c": 5.985}, "sites": [["Sc", "4c", 0, 0.0816, 0.25], ["Sc", "4c", 0, 0.4121, 0.25], ["Sc", "8d", 0.25, 0.25, 0], ["Ga", "4c", 0, 0.8859, 0.25], ["Al", "4c", 0, 0.61, 0.25], ["O", "4c", 0, 0.2503, 0.25]], "relaxed_in": "r²SCAN", "starting_structure": "a calculated one from the Alexandria database"}, "values": {"mean_charges_e": {"Sc": 1.45, "Ga": -2.18, "Al": -2.08, "O": -1.53}, "charges_of_unlike_sites_e": {"Sc1": 1.49, "Sc2": 1.46, "Sc3": 1.42}, "mean_basin_volumes_Å3": {"Sc": 12.6, "Ga": 34.7, "Al": 35.7, "O": 11.8}}, "ground_state": {"method": "r²SCAN", "program": "our DFT code", "energy_above_hull_meV_per_atom": 87, "magnetic_order": "none"}, "run_times": {"this_property": ["Our DFT code, r²SCAN single point with Bader charges (14 atoms, 420 k-points): 9 s on 16 vCPUs (AMD EPYC)."]}}